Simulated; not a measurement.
{"formula": "La2MnPt4Ge3", "space_group": "P-4m2", "property": "relaxed structure and formation energy", "method": {"name": "r²SCAN", "program": "our DFT code", "known_error": "On magnetic metals in our tests, it missed measured formation enthalpies by 0.08 eV per atom and volumes by 2% on average. Its competing phases and elements may have used any of our builds. Put on one zero, their energies agreed within 0.13 meV per atom in nine of ten, but about one magnetic run in fifty ended in another state."}, "notes": ["A learned potential took the relaxation's first steps, and DFT finished it. No distortion of lower symmetry was looked for, except any that an order of spins or orbitals brings, so the crystal may be unstable against one.", "The values with spin–orbit coupling rest on a further run, with no atom moved and the spins started along c. All the others leave it out. In our tests on six compounds, our DFT code and VASP differed by 0.01 eV per atom on average in the coupling's effect on the formation energy.", "The hull is built from a list of measured and predicted phases of these elements, in the same method. Most of those were relaxed by a learned potential and then loosely by DFT, which in a few left the potential's cell as it was.", "In our tests the cohesive energies of 22 transition metals missed by 0.4 eV per atom on average, and a compound carries its elements' errors in proportion.", "The states at the Fermi level are averaged over about 0.1 eV.", "A label such as Pt1 counts that element's sites, in the structure's order.", "The formation energy is relative to double hcp La, antiferromagnetic δ-Mn (lower in r²SCAN than its usual form), fcc Pt and diamond Ge.", "Our list of phases has no other structure of this formula, so none was compared.", "r²SCAN can give a metal moments that are too large, or that the real one lacks, and can choose the wrong order."], "values": {"formation_energy_eV_per_atom": -0.998, "energy_above_hull_meV_per_atom": 38, "cohesive_energy_eV_per_atom": 5.54, "band_gap_eV": 0.0, "states_at_fermi_level_per_eV_per_atom": 0.43, "unenhanced_sommerfeld_coefficient_mJ_per_K2_per_mol_of_atoms": 1.01, "density_g_per_cm3": 11.32, "volume_Å3_per_atom": 19.52, "magnetic_order": "antiferromagnetic", "kind_of_order_is_decided_in_this_method": true, "net_moment_μB_per_formula_unit": 0.0, "formation_energy_with_spin_orbit_eV_per_atom": -0.982, "band_gap_with_spin_orbit_eV": 0.0, "states_at_fermi_level_with_spin_orbit_per_eV_per_atom": 0.46, "dimensions_of_bonding": 3, "is_polar": false, "nearest_neighbours_Å": {"Pt–Ge": 2.47, "Mn–Pt": 2.55, "La–Ge": 3.33}, "neighbours": {"La": "6 Ge (4 at 3.33 and 2 at 3.37 Å), 8 Pt (4 at 3.33 and 4 at 3.35 Å) and 2 Mn at 3.37 Å [1 more Ge at 3.86 Å]", "Mn": "4 Pt at 2.55 Å, 4 Ge at 3.09 Å and 4 La at 3.37 Å", "Pt1 and Pt2": "4 Ge at 2.55 Å, 4 Pt at 3.09 Å and 4 La at 3.35 Å", "Pt3": "3 Ge (1 at 2.47 and 2 at 2.55 Å), 2 Mn at 2.55 Å and 4 La at 3.33 Å", "Ge1": "4 Pt at 2.55 Å, 4 Mn at 3.09 Å and 4 La at 3.37 Å [distorted cuboctahedron]", "Ge2": "5 Pt (1 at 2.47 and 4 at 2.55 Å) and 4 La at 3.33 Å [1 more La at 3.86 Å]"}, "lowest_mixture_of_other_formulas": [{"formula": "LaPt2Ge2", "space_group": "P2_1/c", "share_of_atoms": 0.5, "formation_energy_eV_per_atom": -1.045, "structure_is_from": "the Materials Project"}, {"formula": "LaPtGe", "space_group": "I4_1md", "share_of_atoms": 0.3, "formation_energy_eV_per_atom": -1.206, "structure_is_from": "the Materials Project"}, {"formula": "MnPt", "space_group": "P4/mmm", "share_of_atoms": 0.2, "formation_energy_eV_per_atom": -0.76, "structure_is_from": "the Materials Project"}], "energy_above_that_mixture_meV_per_atom": 38}, "structure": {"cell": {"a": 4.373, "c": 10.208}, "sites": [["La", "2g", 0, 0.5, 0.2509], ["Mn", "1a", 0, 0, 0], ["Pt", "1c", 0.5, 0.5, 0.5], ["Pt", "1d", 0, 0, 0.5], ["Pt", "2g", 0, 0.5, 0.8711], ["Ge", "1b", 0.5, 0.5, 0], ["Ge", "2g", 0, 0.5, 0.6287]], "relaxed_in": "r²SCAN", "before_relaxation": {"source": "a calculated one from the Alexandria database", "space_group": "P-4m2", "cell": {"a": 4.401, "c": 10.218}, "sites": [["La", "2g", 0, 0.5, 0.2472], ["Mn", "1a", 0, 0, 0], ["Pt", "1c", 0.5, 0.5, 0.5], ["Pt", "1d", 0, 0, 0.5], ["Pt", "2g", 0, 0.5, 0.8686], ["Ge", "1b", 0.5, 0.5, 0], ["Ge", "2g", 0, 0.5, 0.6275]]}}, "run_times": {"relaxation_and_ground_state": ["The learned potential PET-OMat, first guess at the structure, which DFT may not use (10 atoms): 13 s on 4 vCPUs (AMD EPYC).", "Our DFT code, r²SCAN single point, 4 runs (10 atoms, spin-polarised): from 19 s (64 k-points) to 64 s (432 k-points) on 4 vCPUs (AMD EPYC), summing to 2.5 min.", "Our DFT code, r²SCAN single point, 9 runs (spin-polarised): from 16 s (10 atoms, 512 k-points, light settings) to 2.1 min (40 atoms, 128 k-points, light settings) on 16 vCPUs (AMD EPYC), summing to 6.1 min.", "Our DFT code, r²SCAN relaxation, 2 runs (spin-polarised, 5 steps): 22 s (10 atoms, 196 k-points) and 40 s (20 atoms, 100 k-points) on 16 vCPUs (AMD EPYC).", "Our DFT code, r²SCAN single point with band energies (20 atoms, 216 k-points, bands at 65 k-points, spin-polarised): 74 s on 16 vCPUs (AMD EPYC).", "Our DFT code, r²SCAN single point with density of states (20 atoms, 75 k-points, 600-point k-mesh for the density of states, spin-polarised): 45 s on 16 vCPUs (AMD EPYC).", "Our DFT code, r²SCAN+SOC single point with density of states (20 atoms, 75 k-points, 600-point k-mesh for the density of states): 2.1 min on 16 vCPUs (AMD EPYC).", "Together these used 3.2 vCPU-hours."]}}